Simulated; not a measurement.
{"formula": "ScIrSi", "space_group": "P-62m", "property": "orbital make-up of the electronic states", "method": {"name": "r²SCAN, with Löwdin's projections of the states", "program": "our DFT code", "known_error": "In our tests on 61 crystals, our DFT code and VASP agreed within 0.05 eV on a centre and 1 point on a share nine times in ten, but another choice of orbitals often changes a share by 10 to 60% of itself, and typically moves a centre by 0.1 eV, or by 0.3 for an early metal's d and 0.7 for a metal's p."}, "notes": ["Our DFT code projects the states on free atoms' orbitals, made orthogonal by Löwdin's method, and our own script averages over energy, so counts and shares are approximate.", "A shell's centre is the mean energy of the middle 80% of its filled states, over all its element's atoms, and its marks are the means around their 10% and 90% points. Its count includes its share of the bonds, so a formally empty shell has one too.", "Energies are from the Fermi level, and states are counted down to −12 eV, or −17 for Sc 3d and Si 3p. A shell may have gaps between its marks, so its centre is a mean and needn't be a level. Weight in a distant band can pull a mark far out, and the centre too.", "Densities of states are of both spins, and are converged to about 5%, except beside narrow peaks and in dips. Those at the Fermi level are averaged over about 0.1 eV, so beside a steep edge they take in its tail.", "The rest of the states lies in shells that aren't named, such as most elements' outer s, or in no orbital, as between the atoms. Most metals' empty p shells aren't projected on, so their neighbours' counts and shares take in part of that weight.", "The d shell of Sc is wide enough to take in part of the neighbours' states, so its weight in the filled states and at the Fermi level can be too high.", "These states are calculated without spin–orbit coupling, which would split Ir 5d."], "caution": "The crystal's structure or ground state is in some doubt; see the notes after the results.", "values": {"filled_shells": {"Sc 3d": {"electrons_per_atom": 1.9, "centre_eV": -2.5, "lower_mark_eV": -6.7, "upper_mark_eV": -0.5}, "Ir 5d": {"electrons_per_atom": 8.1, "centre_eV": -3.33, "lower_mark_eV": -5.7, "upper_mark_eV": -1.4}, "Si 3p": {"electrons_per_atom": 3.1, "centre_eV": -3.67, "lower_mark_eV": -6.2, "upper_mark_eV": -0.9}}, "states_at_the_fermi_level_per_eV_per_atom": 0.26, "mean_states_per_eV_per_atom_in_ranges_from_the_fermi_level": {"−1.5 to 0 eV": 0.54, "−0.3 to 0 eV": 0.3, "0 to 0.3 eV": 0.29, "0 to 1.5 eV": 0.46}, "shares_at_the_fermi_level_percent": {"Sc 3d": 39, "Ir 5d": 32, "Si 3p": 18, "the rest": 10}, "states_at_the_fermi_level_per_eV_per_atom_of_its_element": {"Sc 3d": 0.31, "Ir 5d": 0.25, "Si 3p": 0.14}}, "structure": {"cell": {"a": 6.538, "c": 3.805}, "sites": [["Sc", "3f", 0.4191, 0, 0], ["Ir", "3g", 0.753, 0, 0.5], ["Si", "1a", 0, 0, 0], ["Si", "2d", "1/3", "2/3", 0.5]], "relaxed_in": "r²SCAN", "starting_structure": "a calculated one from the Open Quantum Materials Database"}, "ground_state": {"method": "r²SCAN", "program": "our DFT code", "energy_above_hull_meV_per_atom": 50, "magnetic_order": "none"}, "notes_on_the_results": {"notes": ["Within 1.5 eV of the Fermi level the density of states, per eV and atom and averaged over about 0.1 eV, is highest (0.89) at −1.10 eV. It stays above half of that from −1.88 to −0.53 eV, which reaches beyond those 1.5 eV. Within 1.5 eV of the Fermi level it is lowest (0.25) at +0.05 eV.", "The remaining notes are on the crystal's structure and ground state.", "The crystal lies 50 meV per atom above another structure of this formula, one from the Materials Project in space group Pnma."]}, "run_times": {"this_property": ["Our DFT code, r²SCAN single point with density of states (9 atoms, 441 k-points, 2,448-point k-mesh for the density of states): 14 s on 16 vCPUs (AMD EPYC)."]}}